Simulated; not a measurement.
{"formula": "HfPd3", "space_group": "P6_3/mmc", "property": "relaxed structure and ground state", "method": {"name": "AM05", "program": "VASP 6.6.1", "in_general": "The crystal is relaxed with density functional theory in VASP, a plane-wave PAW code, using AM05, a GGA functional, with spin. DFT starts from a learned potential's guess (PET-MAD or PET-OMat) where that lies near the starting structure, and from the starting structure too where the guess goes far. A few collinear magnetic orders are tried wherever a moment survives, and the relaxation keeps the starting symmetry unless such an order lowers it. All this is at 0 K, for perfectly ordered crystals, without zero-point energy, spin–orbit coupling, a Hubbard U or long-range dispersion forces. VASP gives the energies, forces and stresses, and our own optimiser moves the atoms and the cell, with the stress corrected for the finite cutoff."}, "structure": {"cell": {"a": 5.576, "c": 9.147}, "sites": [["Hf", "2a", 0, 0, 0], ["Hf", "2c", "1/3", "2/3", 0.25], ["Pd", "6g", 0.5, 0, 0], ["Pd", "6h", 0.8307, 0.6614, 0.25]], "relaxed_in": "AM05", "starting_structure": "a measured one from the Crystallography Open Database", "before_relaxation": {"space_group": "P6_3/mmc", "cell": {"a": 5.595, "c": 9.192}, "sites": [["Hf", "2a", 0, 0, 0], ["Hf", "2c", "1/3", "2/3", 0.25], ["Pd", "6g", 0.5, 0, 0], ["Pd", "6h", 0.833, 0.666, 0.25]]}}, "values": {"volume_Å3_per_atom": 15.39, "density_g_per_cm3": 13.42, "formation_energy_eV_per_atom": -0.907, "band_gap_eV": 0.0, "magnetic_order": "none"}, "measured": ["Measured at an unlisted temperature: a = 5.595 Å and c = 9.192 Å (Transactions of the Metallurgical Society of AIME 215, 976, 1959; COD 1523506). The relaxed volume is 1.2% smaller. In the measured cell, the relaxed fractional coordinates put every atom within 0.03 Å of its measured place."], "notes_on_the_results": {"notes": ["Relaxed HfPd₃: space group P6_3/mmc, 16 atoms in the primitive cell, 15.39 Å³ per atom, 13.42 g/cm³", "Neighbours: Hf1 has 12 Pd (6 at 2.79 and 6 at 2.81 Å) [cuboctahedron]. Hf2 has 12 Pd (6 at 2.79 and 6 at 2.80 Å) [anticuboctahedron]. Pd1 has 8 Pd at 2.79 Å and 4 Hf (2 at 2.79 and 2 at 2.80 Å) [cuboctahedron]. Pd2 has 8 Pd (2 at 2.74, 4 at 2.79 and 2 at 2.83 Å) and 4 Hf (2 at 2.79 and 2 at 2.81 Å) [anticuboctahedron]. The shortest Hf–Hf distance is 3.95 Å.", "Formation energy: −0.907 eV per atom, from hcp Hf (space group P6_3/mmc) and fcc Pd (space group Fm-3m).", "Magnetism: no moments. No lower state came from starting with parallel spins.", "Band gap (AM05): none, so it is a metal. Its electrons could fill whole bands, but these overlap the next by at least 0.97 eV. The density of states at the Fermi level, averaged over about 0.1 eV, is 0.16 per eV per atom."]}, "run_times": {"this_calculation": ["VASP, AM05 single point, 4 runs (16 atoms): from 85 s (144 k-points, light settings) to 11 min (144 k-points, spin-polarised, light settings) on 32 vCPUs, summing to 15 min.", "The learned potential PET-OMat, finite-difference Hessian to precondition DFT's relaxation, 2 runs (16 atoms): 8 to 14 s each on 4 vCPUs (AMD EPYC).", "VASP, AM05 relaxation, 2 runs (16 atoms): 5.4 min (245 k-points, 3 steps) and 8.8 min (108 k-points, 4 steps) on 32 vCPUs (AMD EPYC).", "VASP, AM05 single point with band energies (16 atoms, 245 k-points, bands at 64 k-points): 2.8 min on 32 vCPUs (Intel Xeon).", "Together these used 17 vCPU-hours."]}}